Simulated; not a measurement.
{"formula": "CaInF6", "space_group": "Fm-3m", "property": "a calculation that gave no result", "of": {"calculation": "the phonons' Boltzmann equation", "settings": {"functional": "r2SCAN", "temperature": 300, "grain": 100}}, "method": {"name": "the phonons' Boltzmann equation, for the crystal as relaxed in r²SCAN", "program": "dft"}, "notes": ["The remaining notes are on the crystal's structure and ground state.", "r²SCAN can give a metal moments that are too large, or that the real one lacks, and can choose the wrong order."], "caution": "The crystal's structure or ground state is in some doubt; see the notes after the results.", "structure": {"cell": {"a": 8.626}, "sites": [["Ca", "4a", 0, 0, 0], ["In", "4b", 0.5, 0.5, 0.5], ["F", "24e", 0.26, 0, 0]], "relaxed_in": "r²SCAN", "starting_structure": "a calculated one from the Alexandria database"}, "ground_state": {"method": "r²SCAN", "program": "dft", "energy_above_hull_meV_per_atom": 191, "magnetic_order": "ferromagnetic", "kind_of_order_is_decided_in_this_method": false}, "notes_on_the_results": {"notes": ["The conductivity isn't settled, since in 2 of the first 2 pairs of displaced supercells the electrons settled with other magnetic moments than the crystal's at rest. The supercells have other k-points and another smearing than the ground state, which can change a metal's moments too.", "The remaining notes are on the crystal's structure and ground state.", "The magnetic order is undecided, since the lowest states are too close to rank with confidence.", "The crystal's carriers and moments are those of holes in its anions' p bands. A functional without exact exchange spreads such holes too far, and so can a hybrid on the same symmetric structure. A real crystal would probably trap them, on single anions or in bonds between two, and not be a magnetic metal."]}, "run_times": {"this_calculation": ["Drawing of randomly displaced supercells: 1 s on 4 vCPUs (Intel Xeon).", "r²SCAN single point, 4 runs (spin-polarised): from 24 s to 51 s (both of those: 24 atoms, 36 k-points) on 16 vCPUs (Intel Xeon), summing to 2.4 min.", "Together these used 38 vCPU-minutes."]}}